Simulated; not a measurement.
{"formula": "PrLuSe3", "space_group": "Cmcm", "property": "relaxed structure and ground state", "method": {"name": "PBE+D3", "program": "our DFT code", "in_general": "The crystal is relaxed with density functional theory in our DFT code, a plane-wave PAW code, using PBE+D3, with spin. That is PBE, a GGA functional, with the D3(BJ) correction for dispersion forces. DFT starts from a learned potential's guess (PET-MAD or PET-OMat) where that lies near the starting structure, and from the starting structure too where the guess goes far. A few collinear magnetic orders are tried wherever a moment survives, and the relaxation keeps the starting symmetry unless such an order lowers it. All this is at 0 K, for perfectly ordered crystals, without zero-point energy, spin–orbit coupling or a Hubbard U.", "caveats": ["Holding 4f in the core can leave false steps in formation energy against La and Lu, which keep it in the valence. We haven't measured them in PBE+D3. A frozen 4f shell overstates the lanthanides' contraction. In our r²SCAN tests against measured cells, insulators' volumes were typically 2% too large with Pr or Nd and 1 to 2% too small with Dy to Tm, against 0.5% too large with Y, La or Lu.", "Our PAW files hold the 4f electrons of Pr in the core, as those of a trivalent ion, so its 4f moments and levels are left out unless a method treats that shell by name."]}, "notes": ["Pr is calculated as trivalent, with its 4f electrons held in the core, so their moment and levels are left out. Its PAW file is pslibrary's, regenerated by Quantum ESPRESSO 7.5's atomic code with an added f projector that was set by agreement with VASP.", "Holding 4f in the core can leave false steps in formation energy against La and Lu, which keep it in the valence. We haven't measured them in PBE+D3. A frozen 4f shell overstates the lanthanides' contraction. In our r²SCAN tests against measured cells, insulators' volumes were typically 2% too large with Pr or Nd and 1 to 2% too small with Dy to Tm, against 0.5% too large with Y, La or Lu."], "values": {"volume_Å3_per_atom": 25.67, "density_g_per_cm3": 7.15, "formation_energy_eV_per_atom": -1.896, "band_gap_eV": 0.37, "least_direct_gap_eV": 0.83, "magnetic_order_without_4f_moments": "none"}, "structure": {"cell": {"a": 4.003, "b": 12.947, "c": 9.907}, "sites": [["Pr", "4c", 0, 0.2519, 0.25], ["Lu", "4a", 0, 0, 0], ["Se", "4c", 0, 0.9168, 0.25], ["Se", "8f", 0, 0.356, 0.5608]], "relaxed_in": "PBE+D3", "starting_structure": "a measured one from the Crystallography Open Database", "before_relaxation": {"space_group": "Cmcm", "cell": {"a": 4.005, "b": 12.996, "c": 9.865}, "sites": [["Pr", "4c", 0, 0.2518, 0.25], ["Lu", "4a", 0, 0, 0], ["Se", "4c", 0, 0.9135, 0.25], ["Se", "8f", 0, 0.3562, 0.5623]]}}, "measured": ["Measured at 193 K: a = 4.005 Å, b = 12.996 Å and c = 9.865 Å (Jin et al., Inorganic Chemistry, 2007; COD 4338939). The relaxed volume is the same. In the measured cell, the relaxed fractional coordinates put every atom within 0.05 Å of its measured place."], "notes_on_the_results": {"notes": ["Relaxed PrLuSe₃: space group Cmcm, 10 atoms in the primitive cell, 25.67 Å³ per atom, 7.15 g/cm³", "Neighbours: Pr has 8 Se (2 at 2.93, 4 at 3.08 and 2 at 3.36 Å). Lu has 6 Se (2 at 2.70 and 4 at 2.80 Å) [LuSe₆ octahedron, angles 86 to 94°]. Se1 has 2 Lu at 2.70 Å and 2 Pr at 2.93 Å. Se2 has 2 Lu at 2.80 Å and 3 Pr (2 at 3.08 and 1 at 3.36 Å).", "Formation energy: −1.896 eV per atom, from double hcp Pr (space group P6_3/mmc), hcp Lu (space group P6_3/mmc) and trigonal Se (space group P3_121).", "Magnetism: no moments survive from a start with parallel spins. Pr's 4f moment is left out, since its 4f electrons are held in the core.", "Band gap (PBE+D3): 0.37 eV, indirect, from Γ to the zone-boundary point k = (0, 1, 0). The least direct gap is 0.83 eV, at a point near k = (0, 0.67, 0). Here k is in the reciprocal axes of the conventional cell."]}, "run_times": {"this_calculation": ["Our DFT code, PBE+D3 single point, 5 runs (10 atoms): from 13 s (48 k-points, spin-polarised, light settings) to 38 s (192 k-points) on 4 vCPUs, summing to 2.2 min.", "Our DFT code, PBE+D3 relaxation (10 atoms, 80 k-points, 5 steps): 88 s on 4 vCPUs (Intel Xeon).", "Our DFT code, PBE+D3 single point with band energies, 2 runs (10 atoms, 96 k-points): 30 s (bands at 100 k-points) and 31 s (bands at 15 k-points) on 4 vCPUs.", "s-dftd3, D3 dispersion energies at several volumes (10 atoms): 1 s on 4 vCPUs (AMD EPYC).", "Together these used 19 vCPU-minutes."]}}